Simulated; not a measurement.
{"formula": "In7Bi", "space_group": "Fm-3m", "property": "plasma frequency and Fermi velocity", "method": {"name": "r²SCAN", "program": "The DFT code and BoltzTraP2 26.3.1", "known_error": "In our tests on 28 metals, its plasma frequencies missed the measured ones by 13% in the median and were mostly too high, most of all in the magnets Fe and FeSn, at 1.7 and 2.6 times the measured."}, "notes": ["BoltzTraP2 interpolated the bands from 1540 irreducible k-points. The sums over the Fermi surface are at 300 K, without spin–orbit coupling. The plasma frequency is Drude's, unscreened. All electrons are taken to have one mean free path λ, which isn't calculated. Correlations that make electrons heavier are left out."], "values": {"plasma_frequency_eV": 6.9, "rms_fermi_velocity_1e5_m_per_s": 10.1, "resistivity_times_mean_free_path_1e-16_ohm_m2": 11.4}, "structure": {"cell": {"a": 9.569}, "sites": [["In", "4a", 0, 0, 0], ["In", "24d", 0, 0.25, 0.25], ["Bi", "4b", 0.5, 0.5, 0.5]], "relaxed_in": "r²SCAN", "starting_structure": "a calculated one, made by putting other elements into a structure from the Materials Project or the Crystallography Open Database and relaxing it with the learned potential PET-OMat"}, "ground_state": {"method": "r²SCAN", "program": "dft", "energy_above_hull_meV_per_atom": 67, "magnetic_order": "none"}, "notes_on_the_results": {"notes": ["On their own k-mesh, these sums have 0.49 states per eV and atom at the Fermi level."]}, "run_times": {"this_property": ["r²SCAN single point with band energies, 3 runs (8 atoms, 6×6×6 k-mesh): from 10 s (bands at 20 k-points) to 19 s (bands at 104 k-points) on 4 vCPUs (AMD EPYC), summing to 41 s.", "r²SCAN single point with band energies, 8 runs (8 atoms, 6×6×6 k-mesh): from 9 s (bands at 220 k-points) to 31 s (bands at 1,540 k-points) on 16 vCPUs (AMD EPYC), summing to 2.1 min.", "BoltzTraP2, band interpolation and Boltzmann transport, 6 runs (8 atoms): from 16 s (5 bands, 220 irreducible k-points) to 58 s (6 bands, 1,540 irreducible k-points) on 4 vCPUs (Intel Xeon), summing to 2.6 min.", "Together these used 47 vCPU-minutes."]}}